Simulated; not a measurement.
{"formula": "Zr6SnBi2", "space_group": "P-62m", "property": "electric field gradients and quadrupole couplings", "method": {"name": "r²SCAN", "program": "our DFT code", "known_error": "In our tests on 74 crystals, 83 quadrupole couplings of various elements lay typically 10% from the measured ones, and within 25% four times in five, though small ones can be far off."}, "notes": ["The gradients are for atoms at rest. Vzz is the tensor's principal value of largest size. A coupling is the size of eQVzz/h, for the isotope's tabulated quadrupole moment Q (Stone, IAEA, INDC(NDS)-0833, 2021, and for Bi arXiv:2503.19488). A site's number counts its element's sites in the structure's order. The gradients are calculated with harder PAW data than usual, which can change the gradients at elements other than Bi by about a tenth.", "Spin–orbit coupling is left out, which can move the gradients at and beside Sn and Bi. In our tests it moved some heavy elements' by next to nothing, and Bi's in Bi₂Se₃ by over half."], "caution": "Some of these results are doubtful; see the notes after them.", "values": {"sites": {"Zr1": {"Vzz_1e21_V_per_m2": -7.39, "asymmetry": 0.58, "isotope": "91Zr", "quadrupole_coupling_size_MHz": 31.5, "highest_NQR_line_MHz": 8.93}, "Zr2": {"Vzz_1e21_V_per_m2": -0.69, "asymmetry": 0.64, "isotope": "91Zr", "quadrupole_coupling_size_MHz": 2.93, "highest_NQR_line_MHz": 0.821}, "Sn": {"Vzz_1e21_V_per_m2": -11.3, "asymmetry": 0.0}, "Bi": {"Vzz_1e21_V_per_m2": 11.5, "asymmetry": 0.0, "Vzz_axis": "along c", "isotope": "209Bi", "quadrupole_coupling_size_MHz": 118, "highest_NQR_line_MHz": 19.6}}}, "structure": {"cell": {"a": 7.765, "c": 4.088}, "sites": [["Zr", "3f", 0.4008, 0, 0], ["Zr", "3g", 0.7494, 0, 0.5], ["Sn", "1a", 0, 0, 0], ["Bi", "2d", "1/3", "2/3", 0.5]], "relaxed_in": "r²SCAN", "starting_structure": "a calculated one from the Alexandria database"}, "ground_state": {"method": "r²SCAN", "program": "our DFT code", "energy_above_hull_meV_per_atom": 9, "magnetic_order": "none"}, "repeats": [{"of": "a calculation of field gradients", "report": ["Electric field gradients at Bi, by VASP in r²SCAN, for the crystal at rest. Vzz is the tensor's principal value of largest size, in 10²¹ V/m², and η its asymmetry. C_Q is the size of eQVzz/h, for ²⁰⁹Bi, which has spin 9/2 and Q = −422 mb. Every atom is held where it was in our DFT code's calculation of the field gradients.", "Bi: Vzz = +10.8 along c and η = 0, so ²⁰⁹Bi has C_Q = 110 MHz and its highest NQR line at 18.4 MHz.", "Vzz at other sites: Zr1 −7.05, Zr2 −0.73, Sn −11.0.", "Spin–orbit coupling is left out, which can move the gradients at and beside Sn and Bi.", "In our tests in r²SCAN, gradients of over 10²¹ V/m² differed between the two codes by 2.5% in the median, and by 14% or more at one site in ten. At Bi, our DFT code's come from harder PAW data than its usual ones.", "The number of sites follows from the structure, which the repeat holds, so it isn't checked."]}], "notes_on_the_results": {"notes": ["By Löwdin's projections, Bi's p orbital along the axis of Vzz holds 1.24 electrons, and the two across it 1.26 each on average. These counts move charge from anions to cations, so they compare only between sites with like neighbours, and to about 0.03 electron. In our tests an imbalance of under 0.2 electron followed the gradient poorly.", "At Zr1, Zr2 and Sn, a coarser mesh of k-points may change the gradient by up to a quarter, or by 0.04 × 10²¹ V/m² where it is small."]}, "run_times": {"this_property": ["Our DFT code, r²SCAN single point with electric field gradients (9 atoms, 2,420 k-points, 800 eV cutoff): 53 s on 16 vCPUs (AMD EPYC).", "Our DFT code, r²SCAN single point with electric field gradients (9 atoms, 1,024 k-points, 800 eV cutoff): 1.8 min on 4 vCPUs (AMD EPYC).", "Our DFT code, r²SCAN single point (9 atoms, 588 k-points): 36 s on 4 vCPUs (AMD EPYC).", "Together these used 24 vCPU-minutes."]}}